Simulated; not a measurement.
{"formula": "NiCoTe2", "space_group": "Ibam", "property": "altermagnetism and spin splitting", "method": {"name": "r²SCAN+rVV10", "program": "dft", "known_error": "Its classing of a given order agreed with a second analysis for all 137 antiferromagnets in our tests, so it is as sure as the calculated order and structure."}, "notes": ["The values leave out spin–orbit coupling.", "The remaining notes are on the crystal's structure and ground state.", "r²SCAN+rVV10 can give a metal moments that are too large, or that the real one lacks, and can choose the wrong order.", "r²SCAN puts the magnetic metals Cr, Fe and Co too low in energy beside many of their compounds, so this crystal's energy above the hull may be too high."], "caution": "The crystal's structure or ground state is in some doubt; see the notes after the results.", "structure": {"cell": {"a": 5.351, "b": 12.343, "c": 5.203}, "sites": [["Ni", "4a", 0, 0, 0.25], ["Co", "4b", 0.5, 0, 0.25], ["Te", "8j", 0.2521, 0.3633, 0]], "relaxed_in": "r²SCAN+rVV10", "starting_structure": "a calculated one from the Alexandria database"}, "values": {"is_altermagnet": false, "largest_spin_moment_within_a_sphere_μB": 1.81}, "ground_state": {"method": "r²SCAN+rVV10", "program": "dft", "energy_above_hull_meV_per_atom": 113, "magnetic_order": "antiferromagnetic"}, "notes_on_the_results": {"notes": ["In the calculated order, spins are parallel out to 5.95 Å, and opposed in all of the Co–Co pairs at 6.73 Å and in all at 7.21 Å. The real crystal's pattern can be another.", "It isn't an altermagnet, since a translation takes one spin's atoms to the other's, which makes the two spins' bands the same at every k-point. None of the orders that were searched is one.", "The remaining notes are on the crystal's structure and ground state.", "Another structure of this formula, one from the Materials Project in space group P-3m1, lies 10 meV per atom below the crystal.", "Against the structure on which the magnetic orders were first compared, the lowest one's relaxation strains the crystal by up to 3.0%."]}}